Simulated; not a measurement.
{"property": "core-level binding energies and their shifts (XPS)", "surface": "GaN(10-10), with one NH₂ on each top Ga and one H on each top N", "species": "MoO2Cl2 (dichlorodioxomolybdenum), adsorbed whole. Its Mo is bonded to 2 N of the surface. It accepts 1 hydrogen bond.", "structure_from": "r²SCAN+rVV10 in our DFT code relaxed it, after a search with a learned potential. It's the lowest structure found in which the adsorbate stays whole, and its reactions, which may lead lower, weren't searched for. In that functional it lies at -1.74 eV from the clean slab and the free adsorbate.", "series": ["Core levels after adsorption of MoO2Cl2 on GaN(10-10), changing how the surface is ended"], "slab": "The slab was cut from the bulk crystal, with 4 bilayers and the same ending on its back. That and the lowest 2 bilayers are held. The best arrangements from annealing with the learned potential PET-MAD-S were at most 0.01 eV lower in DFT. Here its cell has 48 Ga, 60 N, 36 H, Mo, 2 O and 2 Cl in all, on 0.99 nm², which makes 1.01 of the added species per nm².", "definition": "A binding energy is the energy that takes one electron out of that atom's core shell, with the other electrons relaxed and the nuclei held, as in the main line of an X-ray photoelectron spectrum (XPS). It counts from the clean face's vacuum level, with the substrate's own lines held where they are on the clean face, as spectra are aligned in practice. A measured spectrum counts from the sample's Fermi level, and so lies several eV lower, so it's the distances between the lines here, the substrate's included, that compare with one. A shift is this line less the other, so that a positive one is a higher binding energy. Its initial-state part is the change in the depth of the shell's Kohn–Sham level without a hole, and its final-state part is the rest, which is negative where the hole is better screened. Satellites, multiplets and vibrations are left out.", "method": "Plane-wave PAW DFT in VASP 6.6.1, in r²SCAN, HSE06 and PBEsol, all on that one structure, with a cutoff of 450 eV, real-space projectors, Gaussian smearing of 0.05 eV, the Γ point, and the Coulomb kernel cut off across the vacuum. The PAW files are Ga_d, N_GW, H, Mo_sv, O and Cl_GW. Each energy is the difference of two self-consistent total energies, with and without the hole (ΔSCF). The hole is spherical and has no spin, and the rest of the core is frozen. The runs have no spin. The electron leaves the slab. Our own classical correction turns the thin slab, with a hole in every cell, into a thick solid with one hole. It treats the hole as a charge in a layered dielectric (after Komsa and Pasquarello, Phys. Rev. Lett. 110, 095505, 2013), whose permittivity is the slab's own answer to a field in r²SCAN. With a hole the bands' fillings are held, with few or no empty bands, so VASP's warnings of too few bands and of their order are expected. The energy is minimised until a step gains under 3 meV, or for at most 16 steps (twice, if those still gain over 30), in PBEsol from the ground state's orbitals, and then in each other functional from the last one's. That aims at the state which grows out of the ground state, though where the hole pulls an empty level down, electrons can drift into it. Charges are Bader's, from critic2, and count the hole's own. They're only a rough guide to a shift, since a hole makes its atom's basin swell, and the border between two atoms of one element moves easily. So a species' gain of Bader electrons overstates what the hole draws from the slab, most of all where its atom is bonded to the surface. A bond here is a distance within about 0.4 Å of the sum of two covalent radii.", "scale": "", "known_errors": "Our lab check was on OH, water and small molecules on oxides, half of them on TiO₂. r²SCAN missed 14 measured shifts between two lines of one element in one sample by 0.30 eV on average, or 11% of their mean size (HSE06 by 0.31 eV and PBEsol by 0.29 eV), and by 1.1 at most, and had the right sign in 14 of the 14 of 0.2 eV or more. It missed 4 distances between lines of unlike elements by 0.34 eV on average, or 0.16% (HSE06 by 0.26 eV and PBEsol by 0.53 eV), and by 0.5 at most. That met our own marks. It had no case like this one, with such a species on this sort of substrate, so these values' errors may be larger. A transition metal's own line in a compound is less sure: r²SCAN missed 6 measured shifts of Ti, Cr, Fe and Co between gases by 0.45 eV on average, or 18% (HSE06 by 0.30 eV). The scale of Mo and Ga is set in a metallic crystal, and carries over to other materials less well. On such scales r²SCAN's binding energies of gases were off from measurements by -0.1 to +0.1 eV for Sn, -1.2 to -0.3 eV for Ti, -1.1 to -0.3 eV for Cr, +0.3 to +0.4 eV for Fe and +0.2 to +0.9 eV for Co (at most 0.3%), and no other element was tested. A distance between such a line and another element's has that error too, and shifts between like compounds should be surer. On the molecules by which we chose the PAW files, r²SCAN's shifts differed on average from those of all-electron PySCF, whose whole core relaxes, by 0.17 eV for Mo (3%; 4 molecules; 0.04 eV in the final-state part alone), 0.09 eV for Cl (3%; 7 molecules; 0.03 eV in the final-state part alone), 0.03 eV for O (2%; 8 molecules; 0.05 eV in the final-state part alone), 0.04 eV for N (1%; 8 molecules; 0.02 eV in the final-state part alone) and 0.04 eV for Ga (2%; 4 molecules; 0.29 eV in the final-state part alone). In tests on a few insulators and semiconductors, a line moved by 0.03 eV on average and 0.16 at most with the holes twice as far apart, at the same coverage (21 holes, in PBEsol); by 0.03 eV on average and 0.10 at most with a thicker slab (9 holes, in PBEsol); by 0.01 eV on average and 0.08 at most with a finer k-mesh (15 holes, in PBEsol); by 0.03 eV on average and 0.13 at most with a cutoff of 600 eV and exact projectors (9 holes, in r²SCAN). Between our thin slabs of one compound, the distance of the substrate's own lines from each other varies by up to about 0.4 eV (0.7 in SrTiO₃). No shift of a surface species from a free molecule was checked against measurements, and such a one also has the error of the face's vacuum level. The lines are for this coverage, and include the field of the species in the other cells. In three PBEsol tests outside metals, a quarter of the coverage moved a line by 0.14 to 0.37 eV, or 14 to 27% of the species' change to the vacuum level. A line also depends on its structure: bonds 0.02 Å shorter moved one molecule's Hf 4f by 0.22 eV.", "substrate": {"about": "Its own lines are of a hole on one atom near the clean slab's middle, which is only 6 Å under its outermost atoms, moved by their initial-state shifts to the mean of that element's atoms there.", "binding_energy_eV": {"Ga 2p3/2": {"r²SCAN": 1121.02, "HSE06": 1121.1, "PBEsol": 1120.82}, "N 1s": {"r²SCAN": 401.07, "HSE06": 401.18, "PBEsol": 401.23}}, "electronic_permittivity_in_the_slab's_middle_in_r²SCAN": 5.3, "change_of_the_vacuum_level_from_the_clean_face's_in_r²SCAN_eV": 1.84}, "lines": [{"line": "Mo 3d5/2", "atom": "Mo1", "which_is": "Mo in MoO2Cl2, bonded to 2 O and 2 Cl, and to 2 N of the surface", "atoms_like_it_with_itself": 1, "bond_lengths_ang": {"O": [1.68, 1.72], "Cl": [2.32, 2.56], "surface N": [2.22, 2.4]}, "height_over_the_clean_face's_outermost_heavy_atom_ang": 1.5, "rerun": "So r²SCAN and HSE06 were run again from r²SCAN's own ground state, which stops sooner, with less of that transfer, and those are the values here. Where a transfer is real, the first value may be the better one. PBEsol's correction for the images takes the new dipole too. At first r²SCAN gave 236.04 eV.", "doubt": "Its energy was slow to settle, probably as electrons drifted into a level that the hole pulls down. So every functional's value may include some or all of that transfer, and a measured line may be split, or lie higher. The functionals differ by over 1 eV, which is far more than usual.", "binding_energy_eV": {"r²SCAN": 236.23, "HSE06": 236.94, "PBEsol": 235.67}, "shifts": [{"from": "free MoO2Cl2's Mo bonded to 2 O and 2 Cl", "eV": {"r²SCAN": -3.39, "HSE06": -3.33, "PBEsol": -3.47}, "initial-state_part_in_r²SCAN_eV": -1.68, "final-state_part_in_r²SCAN_eV": -1.71}], "in_r²SCAN": {"bader_charge_without_and_with_the_hole_e": [2.53, 2.2], "species'_gain_of_bader_electrons_with_the_hole": 0.43, "correction_for_the_hole's_images_already_included_eV": 4.06}}, {"line": "Cl 2p3/2", "atom": "Cl2", "which_is": "Cl in MoO2Cl2, bonded to Mo", "atoms_like_it_with_itself": 1, "bond_lengths_ang": {"Mo": [2.56]}, "height_over_the_clean_face's_outermost_heavy_atom_ang": 1.4, "binding_energy_eV": {"r²SCAN": 202.09, "HSE06": 202.11, "PBEsol": 202.13}, "shifts": [{"from": "free MoO2Cl2's Cl bonded to Mo", "eV": {"r²SCAN": -4.46, "HSE06": -4.48, "PBEsol": -4.43}, "initial-state_part_in_r²SCAN_eV": -3.14, "final-state_part_in_r²SCAN_eV": -1.32}], "in_r²SCAN": {"bader_charge_without_and_with_the_hole_e": [-0.68, 0.03], "species'_gain_of_bader_electrons_with_the_hole": 0.15, "correction_for_the_hole's_images_already_included_eV": 4.04}}, {"line": "Cl 2p3/2", "atom": "Cl3", "which_is": "Cl in MoO2Cl2, bonded to Mo", "atoms_like_it_with_itself": 1, "bond_lengths_ang": {"Mo": [2.32]}, "height_over_the_clean_face's_outermost_heavy_atom_ang": 3.0, "binding_energy_eV": {"r²SCAN": 202.62, "HSE06": 202.66, "PBEsol": 202.65}, "shifts": [{"from": "free MoO2Cl2's Cl bonded to Mo", "eV": {"r²SCAN": -3.93, "HSE06": -3.93, "PBEsol": -3.92}, "initial-state_part_in_r²SCAN_eV": -2.62, "final-state_part_in_r²SCAN_eV": -1.31}], "in_r²SCAN": {"bader_charge_without_and_with_the_hole_e": [-0.53, 0.1], "species'_gain_of_bader_electrons_with_the_hole": 0.22, "correction_for_the_hole's_images_already_included_eV": 4.24}}, {"line": "O 1s", "atom": "O4", "which_is": "O in MoO2Cl2, bonded to Mo", "atoms_like_it_with_itself": 2, "bond_lengths_ang": {"Mo": [1.72]}, "hydrogen_bonds": ["accepted from N, 2.14 Å from the H"], "height_over_the_clean_face's_outermost_heavy_atom_ang": 0.7, "doubt": "Its energy was slow to settle, probably as electrons drifted into a level that the hole pulls down. So every functional's value may include some or all of that transfer, and a measured line may be split, or lie higher. ", "binding_energy_eV": {"r²SCAN": 534.77, "HSE06": 534.81, "PBEsol": 534.83}, "shifts": [{"from": "free MoO2Cl2's O bonded to Mo", "eV": {"r²SCAN": -3.62, "HSE06": -3.63, "PBEsol": -3.63}, "initial-state_part_in_r²SCAN_eV": -2.11, "final-state_part_in_r²SCAN_eV": -1.51}], "in_r²SCAN": {"bader_charge_without_and_with_the_hole_e": [-0.88, -0.59], "species'_gain_of_bader_electrons_with_the_hole": 0.23, "range_of_the_like_atoms'_initial-state_shifts_from_this_one_eV": [0.0, 0.06], "correction_for_the_hole's_images_already_included_eV": 4.06}}, {"line": "N 1s", "atom": "N5", "which_is": "surface N bonded to 2 H and Ga, and to Mo of the species", "atoms_like_it_with_itself": 1, "bond_lengths_ang": {"H": [1.02, 1.02], "Ga": [1.91], "species Mo": [2.4]}, "height_over_the_clean_face's_outermost_heavy_atom_ang": 0.1, "binding_energy_eV": {"r²SCAN": 402.29, "HSE06": 402.39, "PBEsol": 402.29}, "shifts": [{"from": "the substrate's own line", "eV": {"r²SCAN": 1.22, "HSE06": 1.21, "PBEsol": 1.06}, "initial-state_part_in_r²SCAN_eV": -0.03, "final-state_part_in_r²SCAN_eV": 1.25}], "in_r²SCAN": {"bader_charge_without_and_with_the_hole_e": [-1.39, -1.3], "correction_for_the_hole's_images_already_included_eV": 3.84}}, {"line": "N 1s", "atom": "N6", "which_is": "surface N bonded to 2 H and Ga, and to Mo of the species", "atoms_like_it_with_itself": 1, "bond_lengths_ang": {"H": [1.02, 1.02], "Ga": [1.93], "species Mo": [2.22]}, "hydrogen_bonds": ["donated to N, 2.26 Å from the H"], "height_over_the_clean_face's_outermost_heavy_atom_ang": 0.0, "binding_energy_eV": {"r²SCAN": 402.73, "HSE06": 402.84, "PBEsol": 402.72}, "shifts": [{"from": "the substrate's own line", "eV": {"r²SCAN": 1.66, "HSE06": 1.66, "PBEsol": 1.49}, "initial-state_part_in_r²SCAN_eV": 0.56, "final-state_part_in_r²SCAN_eV": 1.1}], "in_r²SCAN": {"bader_charge_without_and_with_the_hole_e": [-1.35, -1.31], "correction_for_the_hole's_images_already_included_eV": 3.86}}], "agreement_of_the_functionals": {"shifts_whose_sign_they_agree_on": 6, "shifts_whose_sign_they_disagree_on": 0, "their_mean_span": "0.09 eV, or 3% of the shifts' mean size"}, "clean_face's_top_atoms'_binding_energies_in_r²SCAN_eV": ["N bonded to 2 H and Ga, 0.0 Å deep: 401.96", "N bonded to H and 3 Ga, 1.8 Å deep: 401.97", "N bonded to 4 Ga, 2.7 Å deep: 401.12"], "structure": {"about": "In Å, with z along the outward normal. The atoms with lines are numbered, and the rest of the species and the slab's nearest atoms follow.", "cell_ang": [[10.845, 0.0, 0.0], [-4.937, 9.095, 0.0], [0.0, 0.0, 27.0]], "atoms": ["Mo1 0.00 0.00 0.00", "Cl2 -1.20 2.26 -0.09", "Cl3 1.59 0.85 1.46", "O4 0.77 -1.32 -0.79", "N5 1.32 1.35 -1.48", "N6 -1.62 -0.25 -1.49", "O -1.03 -0.69 1.14", "H 1.25 2.22 -0.96", "H 2.27 1.03 -1.30", "H -2.34 0.32 -1.04", "H -1.96 -1.21 -1.39", "Ga 1.10 1.76 -3.33", "Ga -1.68 0.24 -3.36", "H -0.22 -2.29 -2.42", "H 2.43 -0.85 -2.41", "H -4.04 5.21 -0.85", "H 3.59 2.62 -0.85", "H -2.70 2.23 -2.42", "H -4.12 -1.30 -0.79", "H -3.37 3.73 -1.07", "H 0.00 3.81 -2.45", "N -4.08 -1.97 -1.55", "H -1.64 5.06 -1.17", "N -0.14 -2.60 -3.39", "N -2.60 1.95 -3.40", "N 0.18 3.47 -3.40", "N -2.79 -1.07 -4.25", "N 0.02 0.45 -4.24", "N 2.80 1.97 -4.24", "N 2.66 -1.09 -3.38", "N 4.32 2.55 -1.56"]}, "run_times": ["the ground state of a slab in VASP, in PBEsol and then r²SCAN and then HSE06, with its answer to a field (149 atoms): 2,073 s on 16 vCPUs (Intel Xeon).", "a core hole of a slab in VASP, in PBEsol and then r²SCAN and then HSE06, 6 runs (149 atoms): 1,588 to 2,483 s each on 16 vCPUs (AMD EPYC).", "a core hole of a slab in VASP, in r²SCAN and then HSE06 (149 atoms): 2,472 s on 16 vCPUs (AMD EPYC)."]}